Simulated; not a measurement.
{"subject": "Diffusion of Al in place of Ni, with one Ni vacancy, along the (101) twin boundary of NiSi (MnP type)", "series": ["Vacancies, alone or with a guest, diffusing along the (101) twin boundary of NiSi (MnP type), in which the moving element changes", "Diffusion of Al in place of Ni, with one Ni vacancy, along grain boundaries of NiSi (MnP type), in which the boundary changes"], "method": "Plane-wave PAW r²SCAN, at a cutoff of 480 eV, with no spin–orbit coupling, zero-point energy, tunnelling or entropy. The periodic cell has 224 sites and one defect, 10.1 Å from its images. Its size is fixed, as are the atoms at its second boundary, 13.3 Å away. The perfect crystal's cell has 96 sites, and meshes that are about as dense. A learned potential proposed the defect's forms and the hops between them, some of several atoms at once, within about 4.5 Å of the boundary. An optimiser of ours then relaxed on r²SCAN's forces the forms that might be lowest, and the forms and saddles of the lowest routes, aiming at 0.03 eV/Å, on 4 k-points and with a Gaussian smearing of 0.25 eV. Those runs had no spin. It passed by those of the host's hops that the potential, corrected by the case's DFT results, put about 0.3 eV or more under their route's top. Hops in which atoms pass from site to site in a ring round the cell, or that take an antisite about half its width from the rest of the defect, were left out. Each relaxed hop was traced from end to end, in steps that move no atom by more than about 1 Å, so a short one may have no points but its ends and its top. No frequencies were calculated. Each energy is a single point on 21 k-points, with a search for lower electronic states, extrapolated from a smearing of 0.15 eV. There the program solves a few k-points and interpolates to the rest, and the search's trials take a coarser mesh. The other methods are such single points on r²SCAN's deciding structures, on 21 k-points, scaled to their own volume of NiSi: PBEsol (360 eV, lengths × 0.9978) and RPBE (360 eV, lengths × 1.0162). Lengths, charges and moments are r²SCAN's. A route is a chain of hops that carries Al on without end, at least partly along the named direction, and its migration barrier is its highest point over that defect's lowest form. A guest and its vacancy or extra atom travel together, within about half the cell's width, so routes on which they part are left out. Of the host's atoms only Ni was sent from site to site, so forms and routes with antisites weren't sought, though any that turned up count. They could raise or lower the barrier. Each migration barrier counts from the lowest state in its own cell, so where the boundary binds the mover it can have a higher one than the crystal and still carry more.", "known_errors": "In random cases without a gap, a second search, twice as hard and on another potential, changed the easiest direction's value by 0.03 eV on average (2% of the mean value), and by over 0.1 eV in 4 of 32, and the other direction's by 0.02 eV on average (1% of the mean value), and by over 0.1 eV in 3 of 32. In tests, mostly of metals' grain boundaries, a new search in a cell of about twice the area changed the easiest direction's value by 0.15 eV on average (8% of the mean value), and by over 0.1 eV in 7 of 12, and the other direction's by 0.13 eV on average (6% of the mean value), and by over 0.1 eV in 3 of 11. One ordered boundary or interface at 0 K isn't a real one, which is more disordered and has many routes. ", "lab_check": "Too few measurements could be compared to pass or fail our migration barriers in conducting compounds. The mean error of r²SCAN was 1.56 eV for 3 loosely measured activation energies of guests in films of TiN (205% of their size, with all of ours too high). Such measurements disagree widely, and a film may have open gaps between its grains.", "clean_boundary": {"method": "r²SCAN", "crystal": "MnP type", "disorientation_deg": 85.01, "energy_J_m2": 0.573, "excess_volume_A": 0.15, "roomiest_hole_radius_A": 2.06, "roomiest_hole_radius_in_the_bulk_A": 1.93, "repeat_in_coincidence_cells": 2, "found_by": "A search of 978 trials on interatomic potentials, ranked by the learned PET-MAD, varied the grains' slide, the boundary's number of atoms and its repeat, at the crystal's composition. r²SCAN relaxed the lowest candidates, and this is the lowest of those that ended soundly, or the simplest that ties with it."}, "doubts": ["At the boundary a lone Ni vacancy's lowest route passes through antisites in r²SCAN. Those weren't sought systematically beside the guest, so the guest's barrier may be too high, and its values don't compare with that vacancy's.", "Some of these results are doubtful; see the notes after them."], "in_the_perfect_crystal": [{"defect": "Al in place of Ni, with one Ni vacancy", "searched": {"PET-MAD": {"starts": 44, "forms": 49, "paths": 209}, "r²SCAN": {"forms": 9, "paths": 7}}, "forms": [{"form": "A", "Al": {"neighbours_A": {"Si": [2.43, 2.49, 2.5, 2.54, 2.54, 2.58], "Ni": [2.53, 2.6, 2.62, 2.7]}, "next_atom_beyond_those_A": 3.22, "Voronoi_volume_A3": 13.1, "from_the_nearest_Ni_site_A": 0.07, "Bader_charge_e": 2.1}, "emptiest_Ni_site_before_it_was_emptied": {"neighbours_A": {"Si": [2.26, 2.31, 2.31, 2.36, 2.39, 2.39], "Ni": [2.64, 2.64, 2.69, 2.69]}, "next_atom_beyond_those_A": 3.34, "Voronoi_volume_A3": 11.5}, "nearest_atom_to_that_site_now_A": 2.01, "Al_to_that_A": 3.84, "over_the_lowest_form_eV": {"r²SCAN": 0.0}}, {"form": "B", "Al": {"neighbours_A": {"Si": [2.43, 2.49, 2.51, 2.54, 2.6, 2.6], "Ni": [2.57, 2.58, 2.59, 2.73]}, "next_atom_beyond_those_A": 3.13, "Voronoi_volume_A3": 13.3, "from_the_nearest_Ni_site_A": 0.12, "Bader_charge_e": 2.08}, "emptiest_Ni_site_before_it_was_emptied": {"neighbours_A": {"Si": [2.26, 2.31, 2.31, 2.36, 2.39, 2.39], "Ni": [2.64, 2.64, 2.69, 2.69]}, "next_atom_beyond_those_A": 3.34, "Voronoi_volume_A3": 11.5}, "nearest_atom_to_that_site_now_A": 1.85, "Al_to_that_A": 4.14, "over_the_lowest_form_eV": {"r²SCAN": 0.08}}, {"form": "C", "Al": {"neighbours_A": {"Si": [2.45, 2.49, 2.49, 2.51, 2.51, 2.55], "Ni": [2.55, 2.55, 2.63]}, "next_atom_beyond_those_A": 3.29, "Voronoi_volume_A3": 13.6, "from_the_nearest_Ni_site_A": 0.09, "Bader_charge_e": 2.08}, "emptiest_Ni_site_before_it_was_emptied": {"neighbours_A": {"Si": [2.26, 2.31, 2.31, 2.36, 2.39, 2.39], "Ni": [2.64, 2.64, 2.69, 2.69]}, "next_atom_beyond_those_A": 3.34, "Voronoi_volume_A3": 11.5}, "nearest_atom_to_that_site_now_A": 2.2, "Al_to_that_A": 2.64, "over_the_lowest_form_eV": {"r²SCAN": 0.25}}, {"form": "D", "Al": {"neighbours_A": {"Ni": [2.31, 2.49, 2.57, 2.65], "Si": [2.42, 2.45, 2.5, 2.53, 2.54, 2.73]}, "next_atom_beyond_those_A": 3.22, "Voronoi_volume_A3": 12.7, "from_the_nearest_Ni_site_A": 0.18, "Bader_charge_e": 2.16}, "emptiest_Ni_site_before_it_was_emptied": {"neighbours_A": {"Si": [2.26, 2.31, 2.31, 2.36, 2.39, 2.39], "Ni": [2.64, 2.64, 2.69, 2.69]}, "next_atom_beyond_those_A": 3.34, "Voronoi_volume_A3": 11.5}, "nearest_atom_to_that_site_now_A": 2.11, "Al_to_that_A": 3.51, "host_atoms_well_off_their_sites": 1, "over_the_lowest_form_eV": {"r²SCAN": 1.74}}], "main_hops": [{"hop": 1, "between_forms": ["C", "C"], "atoms_that_move_A": [["Al", 2.59]], "Al_at_the_top": {"neighbours_A": {"Si": [2.33, 2.33, 2.63, 2.65], "Ni": [2.57, 2.58]}, "next_atom_beyond_those_A": 3.0, "Voronoi_volume_A3": 15.4, "Bader_charge_e": 1.94}, "top_over_its_two_ends_eV": {"r²SCAN": [1.13, 1.13]}, "top_over_the_lowest_form_eV": {"r²SCAN": 1.38}}, {"hop": 2, "between_forms": ["D", "C"], "atoms_that_move_A": [["Ni", 2.12]], "Ni_at_the_top": {"neighbours_A": {"Si": [2.17, 2.2, 2.23], "Al": [2.39]}, "next_atom_beyond_those_A": 2.72, "Voronoi_volume_A3": 14.0, "Bader_charge_e": -0.69}, "top_over_its_two_ends_eV": {"r²SCAN": [0.49, 1.98]}, "top_over_the_lowest_form_eV": {"r²SCAN": 2.23}}], "lowest_route_in_any_direction": {"hops_in_a_repeat": 16, "repeat_A": 3.34, "highest_hop": 2, "migration_barrier_eV": {"r²SCAN": 2.23, "PBEsol": 2.17, "RPBE": 1.96}}}], "at_the_boundary": [{"defect": "Al in place of Ni, with one Ni vacancy", "searched": {"PET-MAD": {"starts": 212, "forms": 310, "paths": 591}, "r²SCAN": {"forms": 37, "paths": 22, "further_tops_looked_at": 16}}, "forms": [{"form": "A", "Al": {"height_A": 0.19, "neighbours_A": {"Ni": [2.41, 2.63, 2.64, 2.73], "Si": [2.58, 2.59, 2.59, 2.72, 3.02, 3.03]}, "next_atom_beyond_those_A": 3.59, "Voronoi_volume_A3": 16.4, "from_the_nearest_Ni_site_A": 2.01, "Bader_charge_e": 1.88}, "emptiest_Ni_site_before_it_was_emptied": {"height_A": 0.34, "neighbours_A": {"Si": [2.26, 2.31, 2.32, 2.38, 2.42], "Ni": [2.54, 2.58, 2.65, 2.78, 2.82]}, "next_atom_beyond_those_A": 3.23, "Voronoi_volume_A3": 12.2}, "nearest_atom_to_that_site_now_A": 2.01, "Al_to_that_A": 2.01, "host_atoms_well_off_their_sites": 1, "over_the_lowest_form_eV": {"r²SCAN": 0.0}}, {"form": "B", "Al": {"height_A": 0.19, "neighbours_A": {"Ni": [2.41, 2.63, 2.64, 2.73], "Si": [2.58, 2.58, 2.59, 2.71, 3.02, 3.03]}, "next_atom_beyond_those_A": 3.59, "Voronoi_volume_A3": 16.4, "from_the_nearest_Ni_site_A": 1.51, "Bader_charge_e": 1.88}, "emptiest_Ni_site_before_it_was_emptied": {"height_A": 0.34, "neighbours_A": {"Si": [2.26, 2.31, 2.32, 2.38, 2.42], "Ni": [2.54, 2.58, 2.65, 2.78, 2.82]}, "next_atom_beyond_those_A": 3.23, "Voronoi_volume_A3": 12.2}, "nearest_atom_to_that_site_now_A": 1.51, "Al_to_that_A": 1.51, "over_the_lowest_form_eV": {"r²SCAN": 0.0}}, {"form": "C", "Al": {"height_A": 0.11, "neighbours_A": {"Ni": [2.38, 2.56, 2.64, 2.65, 2.95, 3.02], "Si": [2.58, 2.66, 2.75, 2.85, 2.94]}, "next_atom_beyond_those_A": 3.18, "Voronoi_volume_A3": 15.3, "from_the_nearest_Ni_site_A": 1.76, "Bader_charge_e": 1.93}, "emptiest_Ni_site_before_it_was_emptied": {"height_A": 0.34, "neighbours_A": {"Si": [2.26, 2.31, 2.32, 2.38, 2.42], "Ni": [2.54, 2.58, 2.65, 2.78, 2.82]}, "next_atom_beyond_those_A": 3.23, "Voronoi_volume_A3": 12.2}, "nearest_atom_to_that_site_now_A": 1.85, "Al_to_that_A": 3.98, "host_atoms_well_off_their_sites": 2, "over_the_lowest_form_eV": {"r²SCAN": 0.02}}, {"form": "D", "Al": {"height_A": 0.15, "neighbours_A": {"Ni": [2.38, 2.56, 2.63, 2.7, 2.93, 2.98], "Si": [2.55, 2.68, 2.8, 2.83, 2.97]}, "next_atom_beyond_those_A": 3.13, "Voronoi_volume_A3": 15.4, "from_the_nearest_Ni_site_A": 1.25, "Bader_charge_e": 1.92}, "emptiest_Ni_site_before_it_was_emptied": {"height_A": 0.34, "neighbours_A": {"Si": [2.26, 2.31, 2.32, 2.38, 2.42], "Ni": [2.54, 2.58, 2.65, 2.78, 2.82]}, "next_atom_beyond_those_A": 3.23, "Voronoi_volume_A3": 12.2}, "nearest_atom_to_that_site_now_A": 1.36, "Al_to_that_A": 3.47, "host_atoms_well_off_their_sites": 1, "over_the_lowest_form_eV": {"r²SCAN": 0.04}}, {"form": "E", "Al": {"height_A": 0.07, "neighbours_A": {"Ni": [2.4, 2.41, 2.46, 2.88, 2.91, 3.07], "Si": [2.48, 2.54, 2.65, 2.71, 2.88]}, "next_atom_beyond_those_A": 3.4, "Voronoi_volume_A3": 14.5, "from_the_nearest_Ni_site_A": 1.56, "Bader_charge_e": 2.01}, "emptiest_Ni_site_before_it_was_emptied": {"height_A": 1.7, "neighbours_A": {"Si": [2.25, 2.3, 2.32, 2.34, 2.35, 2.36], "Ni": [2.58, 2.65, 2.66]}, "next_atom_beyond_those_A": 3.09, "Voronoi_volume_A3": 11.7}, "nearest_atom_to_that_site_now_A": 1.42, "Al_to_that_A": 3.51, "host_atoms_well_off_their_sites": 1, "over_the_lowest_form_eV": {"r²SCAN": 0.61}}, {"form": "F", "Al": {"height_A": 0.31, "neighbours_A": {"Ni": [2.31, 2.35, 2.47, 2.51, 2.74], "Si": [2.63, 2.72, 2.73, 2.85]}, "next_atom_beyond_those_A": 2.95, "Voronoi_volume_A3": 14.4, "from_the_nearest_Ni_site_A": 2.13, "Bader_charge_e": 2.03}, "antisites": ["Al on Si, 2.4 Å from the empty site"], "atoms_between_sites": ["Si", "Si"], "element_of_the_empty_site": "Ni", "emptiest_Ni_site_before_it_was_emptied": {"height_A": 0.34, "neighbours_A": {"Si": [2.26, 2.31, 2.32, 2.38, 2.42], "Ni": [2.54, 2.58, 2.65, 2.78, 2.82]}, "next_atom_beyond_those_A": 3.23, "Voronoi_volume_A3": 12.2}, "nearest_atom_to_that_site_now_A": 1.72, "Al_to_that_A": 3.5, "host_atoms_well_off_their_sites": 2, "over_the_lowest_form_eV": {"r²SCAN": 0.66}}, {"form": "G", "Al": {"height_A": 0.35, "neighbours_A": {"Ni": [2.32, 2.42, 2.64, 2.67, 2.72, 2.78], "Si": [2.48, 2.53, 2.56, 2.56]}, "next_atom_beyond_those_A": 3.02, "Voronoi_volume_A3": 13.4, "from_the_nearest_Ni_site_A": 0.67, "Bader_charge_e": 2.08}, "emptiest_Ni_site_before_it_was_emptied": {"height_A": 1.91, "neighbours_A": {"Si": [2.24, 2.25, 2.29, 2.29, 2.35, 2.35], "Ni": [2.54, 2.54, 2.55]}, "next_atom_beyond_those_A": 3.35, "Voronoi_volume_A3": 10.8}, "nearest_atom_to_that_site_now_A": 2.07, "Al_to_that_A": 3.83, "host_atoms_well_off_their_sites": 2, "over_the_lowest_form_eV": {"r²SCAN": 0.76}}, {"form": "H", "Al": {"height_A": 0.2, "neighbours_A": {"Ni": [2.42, 2.5, 2.54, 2.57, 2.8], "Si": [2.52, 2.57, 2.58, 2.66]}, "next_atom_beyond_those_A": 3.15, "Voronoi_volume_A3": 14.6, "from_the_nearest_Ni_site_A": 1.11, "Bader_charge_e": 2.05}, "emptiest_Ni_site_before_it_was_emptied": {"height_A": 1.7, "neighbours_A": {"Si": [2.25, 2.3, 2.32, 2.34, 2.35, 2.36], "Ni": [2.58, 2.65, 2.66]}, "next_atom_beyond_those_A": 3.09, "Voronoi_volume_A3": 11.7}, "nearest_atom_to_that_site_now_A": 1.51, "Al_to_that_A": 3.55, "host_atoms_well_off_their_sites": 3, "over_the_lowest_form_eV": {"r²SCAN": 1.45}}], "main_hops": [{"hop": 1, "between_forms": ["G", "B"], "atoms_that_move_A": [["Ni", 2.58], ["Al", 2.14]], "Al_at_the_top": {"height_A": 0.29, "neighbours_A": {"Ni": [2.35, 2.36, 2.59, 2.64], "Si": [2.49, 2.59, 2.63, 2.69]}, "next_atom_beyond_those_A": 3.18, "Voronoi_volume_A3": 15.1, "Bader_charge_e": 2.02}, "top_over_its_two_ends_eV": {"r²SCAN": [0.86, 1.62]}, "top_over_the_lowest_form_eV": {"r²SCAN": 1.62}}, {"hop": 2, "between_forms": ["one that isn't listed", "one that isn't listed"], "atoms_that_move_A": [["Ni", 2.53]], "Ni_at_the_top": {"height_A": 0.16, "neighbours_A": {"Si": [2.16, 2.19, 2.43, 2.48, 2.78], "Ni": [2.44, 2.55, 2.79], "Al": [2.59]}, "next_atom_beyond_those_A": 3.17, "Voronoi_volume_A3": 12.8, "Bader_charge_e": -0.61}, "top_over_the_lowest_form_eV": {"r²SCAN": 1.63}}, {"hop": 3, "between_forms": ["one that isn't listed", "one that isn't listed"], "atoms_that_move_A": [["Ni", 2.43]], "Ni_at_the_top": {"height_A": 1.06, "neighbours_A": {"Si": [2.15, 2.22, 2.23]}, "next_atom_beyond_those_A": 2.47, "Voronoi_volume_A3": 13.5, "Bader_charge_e": -0.53}, "top_over_the_lowest_form_eV": {"r²SCAN": 1.68}}, {"hop": 4, "between_forms": ["E", "A"], "atoms_that_move_A": [["Ni", 2.79], ["Si", 0.81]], "Ni_at_the_top": {"height_A": 0.27, "neighbours_A": {"Si": [2.17, 2.22, 2.31, 2.32], "Al": [2.31], "Ni": [2.48, 2.55]}, "next_atom_beyond_those_A": 2.97, "Voronoi_volume_A3": 12.4, "Bader_charge_e": -1.0}, "top_over_its_two_ends_eV": {"r²SCAN": [1.12, 1.72]}, "top_over_the_lowest_form_eV": {"r²SCAN": 1.72}}, {"hop": 5, "between_forms": ["one that isn't listed", "one that isn't listed"], "atoms_that_move_A": [["Al", 2.91], ["Si", 2.05]], "Al_at_the_top": {"height_A": 0.14, "neighbours_A": {"Ni": [2.23, 2.24]}, "next_atom_beyond_those_A": 2.51, "Voronoi_volume_A3": 16.2, "Bader_charge_e": 1.83}, "top_over_the_lowest_form_eV": {"r²SCAN": 2.12}}, {"hop": 6, "between_forms": ["H", "F"], "atoms_that_move_A": [["Ni", 2.64], ["Si", 1.66], ["Al", 1.26]], "Al_at_the_top": {"height_A": 0.11, "neighbours_A": {"Ni": [2.31, 2.41, 2.49, 2.55, 2.83, 2.88], "Si": [2.53, 2.56, 2.71, 2.82, 2.94]}, "next_atom_beyond_those_A": 3.38, "Voronoi_volume_A3": 14.3, "Bader_charge_e": 2.04}, "top_over_its_two_ends_eV": {"r²SCAN": [0.72, 1.51]}, "top_over_the_lowest_form_eV": {"r²SCAN": 2.17}}], "lowest_route_along_[010]": {"hops_in_a_repeat": 18, "repeat_A": {"[010]": 6.69, "[-101]": 0.0}, "highest_hop": 4, "migration_barrier_eV": {"r²SCAN": 1.72, "PBEsol": 1.53, "RPBE": 1.47}}, "lowest_route_along_[-101]": {"hops_in_a_repeat": 16, "repeat_A": {"[010]": 0.0, "[-101]": 7.56}, "highest_hop": 6, "migration_barrier_eV": {"r²SCAN": 2.17, "PBEsol": 2.14, "RPBE": 1.92}}}], "result": {"in the perfect crystal": {"migration_barrier_eV": {"r²SCAN": 2.23, "PBEsol": 2.17, "RPBE": 1.96}}, "along [010]": {"migration_barrier_eV": {"r²SCAN": 1.72, "PBEsol": 1.53, "RPBE": 1.47}}, "along [-101]": {"migration_barrier_eV": {"r²SCAN": 2.17, "PBEsol": 2.14, "RPBE": 1.92}}, "segregation_energy_eV_negative_if_bound": {"r²SCAN": -2.15, "PBEsol": -1.93, "RPBE": -1.74}, "easiest_top_over_the_lowest_state_in_the_perfect_crystal_eV": {"r²SCAN": -0.42, "PBEsol": -0.4, "RPBE": -0.27}, "easiest_direction_less_the_perfect_crystal_eV": {"r²SCAN": -0.51, "PBEsol": -0.64, "RPBE": -0.49}, "agreement": "The methods agree on the sign. In r²SCAN, PBEsol and RPBE the migration barrier is lower along the boundary. They span 0.15 eV, or 23% of the largest.", "with_the_segregation_energy_counted": {"about": "That difference plus the segregation energy is the change in the activation energy of the flux that this defect carries, while it's dilute and in equilibrium with the perfect crystal. A strongly bound one soon fills its sites, and then gains less. Another defect may carry more.", "easiest_direction_less_the_perfect_crystal_eV": {"r²SCAN": -2.66, "PBEsol": -2.57, "RPBE": -2.23}, "agreement": "The methods agree on the sign. In r²SCAN, PBEsol and RPBE that flux has a lower activation energy along the boundary. They span 0.43 eV, or 16% of the largest."}, "log10_rates": {"about": "The common logarithm of (kT/h) exp(−E/kT), per second, with that migration barrier as E. The prefactor is assumed, and entropies and correlation are left out, so it may be off by a few powers of ten. It's for a defect that is already there.", "at_100_C": {"easiest direction": {"r²SCAN": -10.3, "PBEsol": -7.8, "RPBE": -7.0, "spread": 3.3}, "perfect crystal": {"r²SCAN": -17.2, "PBEsol": -16.4, "RPBE": -13.6, "spread": 3.6}}, "at_400_C": {"easiest direction": {"r²SCAN": 0.3, "PBEsol": 1.7, "RPBE": 2.1, "spread": 1.8}, "perfect crystal": {"r²SCAN": -3.5, "PBEsol": -3.1, "RPBE": -1.5, "spread": 2.0}}}}, "structures": {"of": "Al in place of Ni, with one Ni vacancy, at the boundary, relaxed in r²SCAN", "cell_A": [[6.6893, 7.5588, 0.0], [-6.6893, 7.5588, 0.0], [0.0, 0.0, 26.6576]], "boundary_at_z_A": 13.33, "symbols": "Si Si Si Si Si Si Si Si Si Si Si Si Si Si Si Si Ni Ni Ni Ni Ni Ni Ni Ni Ni Ni Ni Ni Ni Ni Ni Ni Ni Ni Ni Ni Ni Ni Ni Ni Si Si Si Si Si Si Si Si Si Si Si Si Si Si Si Si Si Si Si Si Si Si Si Si Si Si Si Si Si Si Si Si Si Si Si Si Si Si Si Si Si Si Si Si Si Si Si Si Si Si Si Si Si Si Si Si Si Si Si Si Si Si Si Si Si Si Si Si Si Si Si Si Si Si Si Si Si Si Si Si Si Si Si Si Si Si Si Si Si Si Si Si Si Si Si Si Ni Ni Ni Ni Ni Ni Ni Ni Ni Ni Ni Ni Ni Ni Ni Ni Ni Ni Ni Ni Ni Ni Ni Ni Ni Ni Ni Ni Ni Ni Ni Ni Ni Ni Ni Ni Ni Ni Ni Ni Ni Ni Ni Ni Ni Ni Ni Ni Ni Ni Ni Ni Ni Ni Ni Ni Ni Ni Ni Ni Ni Ni Ni Ni Ni Ni Ni Ni Ni Ni Ni Ni Ni Ni Ni Ni Ni Ni Ni Ni Ni Ni Ni Ni Ni Ni Al", "lowest_form_A": [[2.51, 5.13, 0.21], [5.85, 4.46, 0.3], [0.84, 1.82, 1.82], [4.18, 1.82, 1.82], [0.84, 5.6, 24.84], [4.18, 5.6, 24.84], [5.85, 0.68, 26.36], [2.51, 1.35, 26.45], [2.51, 12.69, 0.21], [5.85, 12.02, 0.3], [0.84, 9.38, 1.82], [4.18, 9.38, 1.82], [0.84, 13.16, 24.84], [4.18, 13.16, 24.84], [5.85, 8.24, 26.36], [2.51, 8.91, 26.45], [0.57, 6.38, 0.34], [4.44, 6.38, 0.34], [0.96, 4.14, 1.7], [4.05, 4.14, 1.7], [2.51, 0.21, 1.78], [5.85, 0.26, 1.91], [5.85, 4.04, 24.75], [2.51, 3.99, 24.88], [0.96, 0.36, 24.96], [4.05, 0.36, 24.96], [4.44, 2.61, 26.31], [0.57, 2.6, 26.31], [0.57, 13.94, 0.34], [4.44, 13.94, 0.34], [0.96, 11.7, 1.7], [4.05, 11.7, 1.7], [2.51, 7.77, 1.78], [5.85, 7.82, 1.91], [5.85, 11.6, 24.75], [2.51, 11.55, 24.88], [0.96, 7.92, 24.96], [4.05, 7.92, 24.96], [4.44, 10.16, 26.31], [0.57, 10.16, 26.31], [0.83, 6.3, 2.58], [4.18, 6.31, 2.58], [5.85, 4.38, 3.2], [2.51, 4.41, 3.32], [2.51, 1.31, 3.82], [5.85, 1.31, 3.88], [4.18, 5.98, 5.7], [0.84, 5.97, 5.69], [4.18, 2.88, 6.28], [0.84, 2.88, 6.28], [5.85, 0.96, 7.01], [2.51, 0.97, 7.01], [5.83, 5.43, 7.66], [2.53, 5.44, 7.67], [0.86, 2.54, 9.43], [4.18, 2.56, 9.47], [4.18, 7.02, 10.1], [0.76, 7.03, 10.08], [5.83, 5.16, 10.99], [2.54, 5.15, 11.0], [5.87, 2.02, 11.48], [2.5, 2.02, 11.49], [0.77, 6.9, 12.97], [4.18, 7.58, 12.91], [4.18, 2.36, 13.48], [0.86, 3.13, 13.59], [2.45, 5.65, 15.3], [5.91, 5.65, 15.31], [2.49, 1.22, 15.92], [5.87, 1.22, 15.92], [0.85, 3.16, 16.54], [4.18, 3.12, 16.69], [4.18, 6.2, 17.22], [0.82, 6.23, 17.23], [2.5, 1.59, 19.01], [5.86, 1.58, 19.02], [2.5, 4.68, 19.67], [5.86, 4.68, 19.67], [0.83, 6.61, 20.37], [4.18, 6.61, 20.38], [0.83, 2.15, 20.97], [4.18, 2.14, 21.0], [5.86, 5.07, 22.78], [2.5, 5.07, 22.83], [2.51, 0.62, 23.34], [5.85, 0.58, 23.47], [0.83, 2.52, 24.07], [4.18, 2.52, 24.07], [0.83, 13.86, 2.58], [4.18, 13.87, 2.58], [5.86, 11.93, 3.19], [2.51, 11.97, 3.31], [2.51, 8.87, 3.82], [5.85, 8.87, 3.88], [4.18, 13.52, 5.67], [0.84, 13.53, 5.69], [4.18, 10.44, 6.28], [0.82, 10.44, 6.29], [5.85, 8.52, 7.01], [2.51, 8.52, 7.02], [5.87, 12.97, 7.64], [2.48, 12.98, 7.65], [0.81, 10.1, 9.42], [4.18, 10.07, 9.43], [4.18, 14.53, 9.97], [0.91, 14.59, 10.08], [5.87, 12.65, 10.72], [2.49, 12.65, 10.72], [5.87, 9.64, 11.44], [2.48, 9.64, 11.44], [0.9, 14.46, 12.97], [4.18, 13.89, 13.13], [4.18, 10.4, 13.49], [0.82, 10.69, 13.59], [2.51, 13.28, 15.14], [5.85, 13.28, 15.14], [2.52, 8.79, 15.89], [5.84, 8.79, 15.89], [0.82, 10.72, 16.54], [4.18, 10.68, 16.62], [4.18, 13.79, 17.16], [0.85, 13.79, 17.23], [2.51, 9.15, 19.0], [5.85, 9.14, 19.02], [2.51, 12.24, 19.62], [5.85, 12.24, 19.63], [0.84, 14.17, 20.37], [4.18, 14.17, 20.36], [0.84, 9.71, 20.97], [4.18, 9.71, 20.97], [5.84, 12.63, 22.78], [2.51, 12.63, 22.83], [2.51, 8.17, 23.34], [5.85, 8.14, 23.46], [0.84, 10.08, 24.07], [4.18, 10.08, 24.08], [0.83, 2.88, 4.02], [4.18, 2.88, 4.02], [2.51, 6.62, 4.14], [5.85, 6.58, 4.14], [4.18, 0.67, 5.44], [0.84, 0.68, 5.45], [5.85, 4.39, 5.51], [2.51, 4.4, 5.55], [4.18, 7.02, 7.82], [0.84, 7.01, 7.8], [5.84, 3.17, 7.85], [2.52, 3.18, 7.86], [0.9, 4.83, 9.21], [4.18, 4.83, 9.26], [5.83, 0.97, 9.27], [2.53, 0.97, 9.27], [0.86, 3.62, 11.41], [4.19, 3.61, 11.51], [5.92, 7.37, 11.53], [2.44, 7.37, 11.53], [4.18, 7.17, 15.1], [6.1, 1.2, 13.67], [2.26, 1.2, 13.67], [5.71, 3.41, 15.03], [2.66, 3.41, 15.04], [0.87, 7.26, 15.18], [5.87, 4.64, 17.41], [2.49, 4.64, 17.41], [4.18, 0.92, 17.47], [0.82, 0.94, 17.45], [2.51, 6.88, 18.81], [5.85, 6.88, 18.81], [0.83, 3.17, 18.84], [4.18, 3.17, 18.9], [2.5, 0.56, 21.12], [5.86, 0.56, 21.16], [0.83, 4.41, 21.21], [4.18, 4.41, 21.22], [5.86, 2.78, 22.52], [2.5, 2.82, 22.53], [0.83, 6.64, 22.64], [4.18, 6.63, 22.64], [0.83, 10.44, 4.02], [4.18, 10.44, 4.01], [2.51, 14.18, 4.13], [5.85, 14.14, 4.13], [4.17, 8.24, 5.45], [0.84, 8.24, 5.45], [5.86, 11.94, 5.49], [2.5, 11.94, 5.54], [4.18, 14.56, 7.75], [0.83, 14.57, 7.8], [5.86, 10.72, 7.85], [2.5, 10.72, 7.86], [0.77, 12.39, 9.21], [4.18, 12.34, 9.16], [5.87, 8.54, 9.27], [2.49, 8.54, 9.27], [0.8, 11.18, 11.41], [4.18, 11.19, 11.43], [5.67, 14.83, 11.61], [2.69, 14.83, 11.61], [2.34, 12.51, 12.97], [6.02, 12.51, 12.97], [6.04, 8.76, 13.64], [2.32, 8.76, 13.64], [5.79, 10.97, 15.04], [2.58, 10.97, 15.04], [4.18, 14.9, 15.14], [0.8, 14.82, 15.18], [5.85, 12.23, 17.35], [2.52, 12.23, 17.35], [4.18, 8.47, 17.45], [0.86, 8.5, 17.45], [2.51, 14.44, 18.79], [5.85, 14.44, 18.79], [0.83, 10.73, 18.84], [4.18, 10.74, 18.86], [2.51, 8.13, 21.12], [5.85, 8.13, 21.16], [0.86, 11.97, 21.21], [4.18, 11.97, 21.2], [5.85, 10.34, 22.52], [2.51, 10.38, 22.52], [0.83, 14.19, 22.64], [4.18, 14.2, 22.63], [4.18, 4.94, 13.52]], "top_of_the_easiest_route_A": [[2.51, 5.13, 0.21], [5.85, 4.46, 0.3], [0.84, 1.82, 1.82], [4.18, 1.82, 1.82], [0.84, 5.6, 24.84], [4.18, 5.6, 24.84], [5.85, 0.68, 26.36], [2.51, 1.35, 26.45], [2.51, 12.69, 0.21], [5.85, 12.02, 0.3], [0.84, 9.38, 1.82], [4.18, 9.38, 1.82], [0.84, 13.16, 24.84], [4.18, 13.16, 24.84], [5.85, 8.24, 26.36], [2.51, 8.91, 26.45], [0.57, 6.38, 0.34], [4.44, 6.38, 0.34], [0.96, 4.14, 1.7], [4.05, 4.14, 1.7], [2.51, 0.21, 1.78], [5.85, 0.26, 1.91], [5.85, 4.04, 24.75], [2.51, 3.99, 24.88], [0.96, 0.36, 24.96], [4.05, 0.36, 24.96], [4.44, 2.61, 26.31], [0.57, 2.6, 26.31], [0.57, 13.94, 0.34], [4.44, 13.94, 0.34], [0.96, 11.7, 1.7], [4.05, 11.7, 1.7], [2.51, 7.77, 1.78], [5.85, 7.82, 1.91], [5.85, 11.6, 24.75], [2.51, 11.55, 24.88], [0.96, 7.92, 24.96], [4.05, 7.92, 24.96], [4.44, 10.16, 26.31], [0.57, 10.16, 26.31], [0.83, 6.3, 2.58], [4.18, 6.31, 2.58], [5.84, 4.38, 3.2], [2.51, 4.41, 3.31], [2.5, 1.3, 3.82], [5.84, 1.3, 3.88], [4.18, 5.98, 5.71], [0.84, 5.97, 5.7], [4.17, 2.86, 6.29], [0.84, 2.86, 6.28], [5.85, 0.93, 7.01], [2.49, 0.94, 7.02], [5.79, 5.41, 7.7], [2.53, 5.41, 7.65], [0.85, 2.53, 9.42], [4.16, 2.51, 9.44], [4.02, 7.01, 10.17], [0.9, 7.03, 10.13], [5.82, 5.08, 10.95], [2.53, 5.15, 11.21], [5.9, 1.99, 11.46], [2.48, 2.01, 11.49], [0.67, 6.84, 13.0], [4.19, 8.26, 12.94], [4.18, 2.37, 13.45], [0.94, 3.16, 13.59], [2.52, 5.64, 15.18], [5.9, 5.69, 15.34], [2.5, 1.22, 15.94], [5.88, 1.24, 15.92], [0.91, 3.16, 16.56], [4.19, 3.11, 16.71], [4.18, 6.26, 17.18], [0.86, 6.25, 17.2], [2.51, 1.59, 19.01], [5.87, 1.58, 19.04], [2.51, 4.7, 19.65], [5.86, 4.7, 19.68], [0.84, 6.62, 20.36], [4.18, 6.62, 20.38], [0.84, 2.16, 20.97], [4.19, 2.14, 21.0], [5.86, 5.08, 22.78], [2.5, 5.08, 22.84], [2.51, 0.62, 23.34], [5.86, 0.58, 23.47], [0.83, 2.52, 24.07], [4.18, 2.52, 24.07], [0.82, 13.86, 2.59], [4.18, 13.86, 2.59], [5.86, 11.93, 3.2], [2.5, 11.97, 3.31], [2.5, 8.87, 3.82], [5.85, 8.87, 3.88], [4.18, 13.5, 5.68], [0.82, 13.52, 5.7], [4.18, 10.44, 6.28], [0.81, 10.43, 6.28], [5.84, 8.49, 7.01], [2.51, 8.51, 7.0], [5.9, 12.97, 7.68], [2.47, 12.97, 7.65], [0.8, 10.07, 9.41], [4.18, 10.05, 9.4], [4.18, 14.52, 9.98], [0.81, 14.56, 10.11], [5.87, 12.63, 10.68], [2.49, 12.65, 10.7], [5.84, 9.6, 11.39], [2.52, 9.5, 11.37], [0.86, 14.46, 12.98], [4.17, 14.06, 13.12], [4.17, 10.9, 13.6], [0.76, 10.74, 13.59], [2.5, 13.31, 15.16], [5.88, 13.31, 15.12], [2.51, 8.85, 15.86], [5.86, 8.83, 15.87], [0.77, 10.75, 16.56], [4.2, 10.73, 16.56], [4.2, 13.79, 17.18], [0.85, 13.8, 17.25], [2.52, 9.18, 18.99], [5.85, 9.16, 19.01], [2.52, 12.25, 19.62], [5.86, 12.25, 19.62], [0.84, 14.18, 20.36], [4.2, 14.18, 20.36], [0.84, 9.72, 20.97], [4.19, 9.72, 20.95], [5.85, 12.63, 22.77], [2.52, 12.64, 22.83], [2.51, 8.18, 23.34], [5.85, 8.14, 23.46], [0.84, 10.08, 24.07], [4.19, 10.08, 24.07], [0.83, 2.87, 4.02], [4.18, 2.87, 4.02], [2.51, 6.62, 4.13], [5.84, 6.58, 4.14], [4.17, 0.66, 5.45], [0.83, 0.66, 5.45], [5.83, 4.39, 5.52], [2.51, 4.38, 5.54], [4.16, 7.01, 7.85], [0.86, 7.0, 7.82], [5.82, 3.15, 7.85], [2.51, 3.15, 7.87], [0.95, 4.84, 9.26], [4.1, 4.81, 9.3], [5.83, 0.94, 9.26], [2.49, 0.93, 9.28], [0.82, 3.58, 11.42], [4.21, 3.52, 11.45], [5.77, 7.32, 11.58], [2.82, 6.52, 13.06], [6.23, 8.79, 13.64], [6.09, 1.19, 13.66], [2.28, 1.16, 13.68], [5.66, 3.44, 15.02], [2.71, 3.39, 15.05], [4.22, 7.25, 15.06], [0.89, 7.29, 15.19], [5.85, 4.67, 17.42], [2.53, 4.67, 17.39], [4.21, 0.92, 17.49], [0.82, 0.95, 17.47], [2.52, 6.9, 18.79], [5.84, 6.9, 18.81], [0.85, 3.18, 18.84], [4.19, 3.18, 18.91], [2.51, 0.57, 21.12], [5.87, 0.57, 21.17], [0.84, 4.42, 21.2], [4.17, 4.42, 21.22], [5.86, 2.79, 22.52], [2.5, 2.82, 22.53], [0.83, 6.64, 22.63], [4.19, 6.64, 22.64], [0.82, 10.43, 4.02], [4.18, 10.44, 4.01], [2.5, 14.17, 4.13], [5.85, 14.13, 4.14], [4.17, 8.23, 5.44], [0.84, 8.22, 5.44], [5.86, 11.94, 5.51], [2.49, 11.93, 5.54], [4.17, 14.54, 7.76], [0.8, 14.55, 7.82], [5.86, 10.71, 7.84], [2.49, 10.71, 7.85], [0.77, 12.37, 9.22], [4.17, 12.33, 9.14], [5.87, 8.51, 9.26], [2.49, 8.5, 9.27], [0.88, 11.12, 11.4], [4.15, 11.17, 11.4], [5.76, 14.81, 11.55], [2.62, 14.81, 11.59], [2.38, 12.52, 12.97], [5.89, 12.49, 12.95], [2.15, 8.84, 13.61], [5.9, 11.02, 15.05], [2.48, 11.02, 15.06], [4.18, 14.9, 15.17], [0.81, 14.82, 15.21], [5.88, 12.24, 17.34], [2.52, 12.24, 17.36], [4.18, 8.52, 17.41], [0.87, 8.52, 17.45], [2.52, 14.45, 18.79], [5.88, 14.44, 18.78], [0.83, 10.75, 18.85], [4.19, 10.75, 18.83], [2.52, 8.14, 21.11], [5.86, 8.14, 21.15], [0.86, 11.98, 21.21], [4.19, 11.98, 21.2], [5.85, 10.34, 22.51], [2.52, 10.38, 22.52], [0.84, 14.2, 22.63], [4.19, 14.2, 22.63], [4.45, 4.91, 13.39]]}, "notes_on_the_results": {"doubts": ["For Al in place of Ni, with one Ni vacancy, at the boundary: its route along [-101] passes a form with an atom on another element's site, and such routes weren't sought systematically.", "For Al in place of Ni, with one Ni vacancy, in the perfect crystal: its route in any direction passes a form with an atom on another element's site, and such routes weren't sought systematically."]}, "run_times": ["search for forms and paths on the learned potential PET-MAD (223 atoms): 14,337 s on 16 vCPUs (AMD EPYC).", "r²SCAN relaxations of forms, paths and saddles in the DFT code, 18 runs (223 atoms): 22 to 261 s each on one H100.", "force constants on the learned potential PET-MAD, from which DFT's optimiser starts, 15 runs (223 atoms): 104 to 552 s each on 8 vCPUs (AMD EPYC, Intel Xeon).", "search for forms and paths on the learned potential PET-MAD, 14 runs (95 to 223 atoms): 2 to 1,708 s each on 8 vCPUs (AMD EPYC, Intel Xeon).", "r²SCAN single point, with a search for lower electronic states, in the DFT code, 14 runs (223 atoms): 53 to 60 s each on one H100.", "PBEsol stresses of the perfect crystal, for its lattice, in the DFT code (8 atoms): 54 s on 16 vCPUs (AMD EPYC).", "PBEsol single point, with a search for lower electronic states, in the DFT code, 6 runs (223 atoms): 27 to 32 s each on one H100.", "RPBE stresses of the perfect crystal, for its lattice, in the DFT code (8 atoms): 49 s on 16 vCPUs (AMD EPYC).", "RPBE single point, with a search for lower electronic states, in the DFT code, 6 runs (223 atoms): 29 to 33 s each on one H100.", "r²SCAN single point, with a search for lower electronic states, in the DFT code (224 atoms): 55 s on one H200.", "PBEsol single point, with a search for lower electronic states, in the DFT code (224 atoms): 27 s on one H200.", "RPBE single point, with a search for lower electronic states, in the DFT code (224 atoms): 39 s on one H200.", "r²SCAN relaxations of forms, paths and saddles in the DFT code, 13 runs (95 atoms): 121 to 1,124 s each on 8 vCPUs (AMD EPYC, AMD EPYC 9755, AMD EPYC 9845, Intel Xeon).", "r²SCAN single point, with a search for lower electronic states, in the DFT code, 7 runs (95 to 96 atoms): 413 to 872 s each on 8 vCPUs (AMD EPYC, AMD EPYC 9755).", "PBEsol single point, with a search for lower electronic states, in the DFT code, 3 runs (95 to 96 atoms): 172 to 245 s each on 8 vCPUs (AMD EPYC, AMD EPYC 9755, Intel Xeon).", "RPBE single point, with a search for lower electronic states, in the DFT code, 3 runs (95 to 96 atoms): 156 to 389 s each on 8 vCPUs (AMD EPYC, AMD EPYC 9755)."]}